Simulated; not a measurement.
{"formula": "LuAlSi", "space_group": "Cmcm", "property": "phonon-limited electrical resistivity", "method": {"name": "Harmonic phonons and their coupling to the electrons by linear response in r²SCAN, without spin–orbit coupling, and then the Boltzmann equation, whose result our own script scales to the converged plasma energy", "program": "dft", "known_error": "In our tests it gave 0.35 to 1.6 times the measured resistivities of 37 compounds, and typically 0.85 times."}, "notes": ["The mesh of phonons stands for a supercell 11 Å wide. The electrons' smearing of 0.4 eV, with which the phonons were calculated, can hide a weak charge-density wave. For the sums over the Fermi surface, the phonons and their coupling were interpolated onto a much denser mesh.", "The resistivity that is given without an axis is the inverse of the conductivity's mean over directions, the mean free path is a mean too, and the plasma energy a root mean square.", "In our tests on 20 superconductors, λ in r²SCAN was typically 1.5 times the value inferred from experiment."], "caution": "Some of these results are doubtful; see the notes after them.", "values": {"resistivity_300K_microohm_cm": 14, "resistivity_by_axis_300K_microohm_cm": {"a": 10, "b": 26, "c": 14}, "resistivity_rise_300K_percent_per_K": 0.39, "resistivity_77K_microohm_cm": 1.8, "resistivity_of_8nm_wire_along_best_of_three_axes_300K_microohm_cm": 24, "current_weighted_mean_free_path_300K_nm": 14, "drude_lifetime_300K_fs": 17, "electronic_thermal_conductivity_by_wiedemann_franz_300K_W_per_m_K": 51, "plasma_energy_eV": 4.5, "plasma_energy_by_axis_eV": {"a": 5.4, "b": 3.4, "c": 4.5}, "root_mean_square_fermi_speed_1e6_m_per_s": 0.74, "states_of_both_spins_at_fermi_level_per_eV_per_atom": 0.26, "electron_phonon_coupling_lambda": 0.27, "transport_electron_phonon_coupling": 0.27, "phonon_energy_below_which_half_of_the_transport_coupling_lies_meV": 25, "phonon_energy_below_which_half_of_the_resistivity_at_77K_lies_meV": 13}, "structure": {"cell": {"a": 3.941, "b": 9.996, "c": 5.586}, "sites": [["Lu", "4c", 0, 0.305, 0.25], ["Al", "4a", 0, 0, 0], ["Si", "4c", 0, 0.6019, 0.25]], "relaxed_in": "r²SCAN", "starting_structure": "a calculated one from the Materials Project"}, "ground_state": {"method": "r²SCAN", "program": "dft", "energy_above_hull_meV_per_atom": 0, "magnetic_order": "none"}, "notes_on_the_results": {"notes": ["In μΩ cm, the resistivity is 1207 times the transport coupling, λ_tr, over the square of the plasma energy in eV, times 0.92 for how fully 300 K excites the phonons, and times 0.99 for the rest: the current favours the states that scatter least, and the bands change within kT of the Fermi level. The rise with temperature and the value at 77 K are by Ziman's formula, which at 77 K lay 10 to 80% above the full Boltzmann equation in our tests.", "The wire is a square one along a, the best of three directions at right angles, whose walls scatter every electron diffusely. Wires in other directions may differ: in our two tests on cubic metals, they gave up to 7% more in NiAl, and about twice as much in ReO₃.", "The mean free path isn't scaled to the converged plasma energy, and its convergence with the mesh for the Fermi surface wasn't checked. With an eighth of the points on the mesh for the Fermi surface, the resistivity comes out within 1%, and the wire's differs by under 1%. The full mesh's density of states is within 3% of the converged one. The phonons' own mesh wasn't refined. At q = (0, 0, 0.5), q = (0, 1, 0.5) and q = (0.5, 0.5, 0) in the reciprocal axes of the cell that is given, where a distortion would double the primitive cell, the phonons are merely interpolated, so an instability there could be missed."]}, "run_times": {"this_property": ["r²SCAN single point, 2 runs (6 atoms): 9 s (80 k-points) and 17 s (800 k-points) on 4 vCPUs (Intel Xeon).", "r²SCAN relaxation (6 atoms, 384 k-points, 4 steps): 14 s on 4 vCPUs (Intel Xeon).", "r²SCAN DFPT electron–phonon coupling with its ground state, Boltzmann resistivity and Eliashberg equations (6 atoms, 324 k-points, 12-point q-mesh, 6,144-point fine k- and q-mesh): 38 min on 60 vCPUs (Intel Xeon).", "Together these used 38 vCPU-hours."]}}